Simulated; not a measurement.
{"molecule": "tfac", "what": "The cross section and rate for the ionisation of the neutral radical of the trifluoroacetylacetonato ligand by electrons, with its polarisability, in the gas", "formula": "C5H4F3O2", "smiles": "CC(=O)C=C([O])C(F)(F)F", "about": "Each species is calculated as one molecule in vacuum, in its lowest form found. Molecules are chosen to fill series, and some have never been made.", "method": {"structure": "The lowest form found of the neutral, a doublet, from starts that the learned potential OrbMol-v2 proposed. It was relaxed in ωB97X-D3(BJ), in PySCF.", "cross_section": "The binary-encounter-Bethe (BEB) model of Kim and Rudd (Phys. Rev. A 50, 3954), a formula with no fitted constant, on the binding and kinetic energies of Hartree–Fock orbitals from PySCF 2.15.1. Those are in def2-TZVP. The level with the largest share (94%) of the orbital that ωB97X-D3(BJ)'s ion lacks is moved to ωB97M-V's vertical ionisation energy, as is any that lies above that, and the others keep Hartree–Fock's energies, which are often too deep. The rates depend strongly on those levels, so they're rougher than the peak. It's the total over all the ions that a collision gives, but leaves out excitation followed by autoionisation. Orbitals of like energies are listed together.", "on_G₀W₀'s_levels": "The same sum, on ωB97X-D3(BJ)'s orbitals in that basis, with their binding energies from PySCF's G₀W₀ (density-fitted, by analytic continuation), and with no level moved. Each estimates a band of the photoelectron spectrum, without spin–orbit coupling, though beyond about 20 eV a real band often breaks up into satellites. Levels that DFT puts deeper than 40 eV only keep DFT's energies, and are marked so. A level's make-up is Löwdin's, in the free atoms' orbitals. Each spin has levels of its own, which only roughly stand for the ion's multiplets.", "dipole_and_polarisability": "ωB97M-V without its VV10 term, in PySCF, with all electrons in x2c-TZVPPall and diffuse functions. The polarisability is the electronic part alone, from the dipole in small static fields."}, "checks_against_measurements": ["On 13 measured peak cross sections of main-group molecules (etchants, CO2 and halides of Si, Ga, Ge and Sn), BEB on Hartree–Fock's levels is off by a mean of 1.54 Å² (20.6%), and it misses the limits that were set beforehand (20% in values, 50% in their differences, and 85% of those with the right sign). Its mean signed error is -9.8%, and its largest is 3.71 Å². Its differences between related molecules are 38% off, and 10 of the 11 that are clearly not zero have the right sign. On those 13, BEB on G₀W₀'s levels is off by 22.7%, and misses the limits too. On 7 more (alcohols, oxides of nitrogen and C2H2), which are too few to judge, the two are off by 12.5% and 20.6%, or 16.1% and 19.5% with a rough value for SiMe4.", "The rates, and the cross sections away from the peak, aren't checked.", "On 240 measured photoelectron bands up to 20 eV, of 50 small closed-shell molecules with no metal (matched in order), G₀W₀ is off by a mean of 0.24 eV (1.6%) and at most 1.0 eV, which passes the limit of 3% that was set beforehand. On 58 measured first bands of closed shells, many with heavy atoms, G₀W₀ is off by a mean of 0.15 eV (1.3%) and at most 0.5 eV, which passes the limit of 3% that was set beforehand. Radicals' aren't checked.", "On 16 measured polarisabilities (of hydrides, halides, three metallocenes and OsO4), ωB97M-V is off by a mean of 0.31 Å³ (3.6%), which passes the limit of 6% that was set beforehand, as do its trends. It had no case like this one, so this counts as unchecked."], "vertical_ionisation_energy_eV": {"ωB97M-V": 10.31, "PBE0-D3(BJ)": 10.11, "r²SCAN-D4": 9.72, "B2GP-PLYP-D3(BJ)": 10.42}, "Hartree–Fock_orbitals_[binding_eV,kinetic_eV,electrons]": [[12.2, 60.9, 1, "moved to the ionisation energy"], [12.5, 39.7, 1], [12.8, 60.6, 1], [13.1, 38.2, 1], [13.3, 64.4, 1], [13.9, 64.1, 1], [14.8, 40.1, 1], [15.4, 33.7, 3], [16.8, 27.2, 1], [16.9, 51.5, 2], [17.3, 49.4, 1], [17.4, 62.4, 2], [18.3, 85.1, 1], [18.3, 94.5, 1], [18.4, 67.0, 2], [18.7, 86.8, 3], [18.8, 68.5, 2], [19.0, 56.9, 2], [19.9, 82.5, 4], [20.4, 53.9, 1], [20.8, 57.9, 1], [21.9, 59.7, 2], [23.0, 74.4, 4], [24.4, 59.7, 2], [26.8, 53.5, 2], [28.2, 51.9, 2], [29.2, 52.4, 1], [30.3, 46.4, 1], [38.0, 69.7, 1], [39.1, 72.2, 2], [40.4, 75.3, 1], [45.0, 105.1, 4], [47.6, 91.2, 2], [308.0, 435.9, 8], [313.8, 436.5, 2], [560.8, 794.4, 4], [717.3, 1013.4, 6]], "BEB_cross_section_Å²": {"12 eV": 0.0686, "15 eV": 0.453, "20 eV": 2.06, "30 eV": 6.22, "50 eV": 10.9, "70 eV": 12.8, "100 eV": 13.5, "200 eV": 11.9, "500 eV": 7.65, "1000 eV": 4.81}, "its_peak": {"eV": 102, "Å²": 13.5}, "BEB_rate_coefficient_for_Maxwellian_electrons_m³_per_s": {"kT = 2 eV": {"value": 7.6e-17, "with_the_methods'_highest_and_lowest_ionisation_energies": [7.4e-17, 9.1e-17]}, "kT = 3 eV": {"value": 8.8e-16, "with_the_methods'_highest_and_lowest_ionisation_energies": [8.7e-16, 9.5e-16]}, "kT = 5 eV": {"value": 8.2e-15, "with_the_methods'_highest_and_lowest_ionisation_energies": [8.2e-15, 8.5e-15]}, "kT = 10 eV": {"value": 6e-14, "with_the_methods'_highest_and_lowest_ionisation_energies": [6e-14, 6.1e-14]}}, "on_G₀W₀'s_levels": {"G₀W₀_levels_[binding_eV,kinetic_eV,electrons,make-up]": [[10.7, 64.5, 1, "73% O 2p"], [10.9, 47.6, 1, "60% C 2p, 38% O 2p"], [10.9, 64.7, 1, "73% O 2p, 20% C 2p"], [11.5, 67.2, 1, "71% O 2p"], [11.8, 67.5, 1, "70% O 2p"], [13.3, 42.2, 1, "41% C 2p, 41% O 2p"], [14.0, 39.9, 1, "42% C 2p, 32% O 2p"], [14.5, 36.1, 2, "56% C 2p, 30% H 1s"], [14.5, 52.9, 1, "41% O 2p, 39% C 2p"], [15.4, 61.7, 3, "41% O 2p, 29% C 2p"], [15.4, 67.3, 2, "43% F 2p, 26% C 2p"], [15.8, 95.7, 2, "98% F 2p"], [16.2, 59.1, 2, "46% F 2p, 34% C 2p"], [16.2, 69.2, 1, "58% F 2p, 23% C 2p"], [16.3, 88.1, 2, "87% F 2p"], [16.6, 56.2, 1, "37% F 2p, 36% C 2p"], [16.8, 62.9, 1, "37% F 2p, 24% C 2p"], [16.9, 56.3, 2, "35% C 2p, 29% O 2p"], [17.2, 70.8, 3, "57% F 2p"], [17.4, 79.9, 2, "82% F 2p"], [18.5, 44.6, 2, "35% C 2p, 22% H 1s"], [19.5, 58.0, 2, "44% C 2p, 24% F 2p"], [20.8, 75.1, 4, "70% F 2p"], [21.9, 61.6, 2, "38% F 2p, 36% C 2p"], [23.9, 57.4, 2, "34% C 2s, 22% F 2p"], [24.9, 50.7, 2, "39% C 2s, 26% C 2p"], [26.0, 49.4, 2, "47% C 2s, 31% C 2p"], [32.8, 71.9, 2, "54% O 2s, 20% C 2s"], [33.5, 72.7, 2, "54% O 2s, 20% C 2s"], [38.7, 105.4, 4, "82% F 2s"], [40.1, 89.4, 2, "68% F 2s, 21% C 2s", "DFT's"], [282.1, 435.4, 8, "99% C 1s", "DFT's"], [287.1, 435.9, 2, "100% C 1s", "DFT's"], [523.9, 793.8, 4, "100% O 1s", "DFT's"], [675.4, 1012.8, 6, "100% F 1s", "DFT's"]], "BEB_cross_section_Å²": {"12 eV": 0.147, "15 eV": 0.771, "20 eV": 3.17, "30 eV": 8.11, "50 eV": 13.3, "70 eV": 15.3, "100 eV": 15.8, "200 eV": 13.8, "500 eV": 8.77, "1000 eV": 5.49}, "its_peak": {"eV": 98, "Å²": 15.9}, "BEB_rate_coefficient_for_Maxwellian_electrons_m³_per_s": {"kT = 2 eV": 1.3e-16, "kT = 3 eV": 1.4e-15, "kT = 5 eV": 1.2e-14, "kT = 10 eV": 7.9e-14}, "agreement": "Its first level, at 10.68 eV, is 4% above ωB97M-V's vertical ionisation energy. Its peak is 18% above that on Hartree–Fock's levels, and its rate at kT = 3 eV is 57% above theirs."}, "in_ωB97M-V": {"dipole_moment_D": 0.63, "mean_polarisability_Å³": 10.5}, "atoms_in_ωB97X-D3(BJ)_Å": "C 0.000 0.000 0.000; C -0.830 0.041 1.257; O -0.326 0.134 2.369; C -2.305 -0.029 1.203; C -3.117 -0.128 0.005; O -2.693 -0.180 -1.136; C -4.651 -0.170 0.252; F -5.038 0.919 0.946; F -4.970 -1.254 0.986; F -5.332 -0.212 -0.887; H -0.193 -0.927 -0.559; H 1.060 0.066 0.276; H -0.274 0.829 -0.669; H -2.802 0.005 2.177", "run_times": ["ωB97X-D3(BJ) relaxations of a neutral species, with its vibrations, and its single points in four functionals and with spin–orbit coupling, and its ions at that structure, its Hartree–Fock orbitals and its dipole in small fields, in PySCF (14 atoms): 1,464 s on 8 vCPUs (AMD EPYC).", "ωB97X-D3(BJ) single points of a neutral and its cation, with the neutral's Hartree–Fock orbitals and G0W0 levels, in PySCF (14 atoms): 173 s on 8 vCPUs (Intel Xeon)."]}